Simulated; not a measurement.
{"property": "capture of carriers at a defect's level", "host": "β-Si₃N₄", "formula": "Si3N4", "space_group": "P6_3/m", "defect": "Hf on a site of Si next to an interstitial O", "symbol": "Hf_Si–O_i", "level": "(-1/-2)", "method": "Every value is calculated by DFT, and not measured, in our plane-wave PAW DFT code. Each is under its method's name: the screened hybrid HSE06; DD-r²SCAN, which is r²SCAN with a share of 1/ε∞ = 0.248 of unscreened exact exchange; the middle-range hybrid HISS; or plain r²SCAN, whose gap is too narrow. The cell has 168 sites, on r²SCAN's lattice, with one mean-value k-point and smooth cutoffs centred on 510 eV (HSE06 and HISS) and 540 eV (DD-r²SCAN and r²SCAN). Each charge's start came from a search of many sites, shapes and spins in r²SCAN and HSE06, on an earlier build. HSE06 relaxed those starts. To find two states that a downhill path joins, one charge's structure is then given the other charge and relaxed. Each method relaxed both states at those spins, and followed each along the line through the minima, with closed shells kept unpolarised. Lower electronic states were searched for at both minima's structures, and not at the other points. The points take a looser SCF tolerance than the default, which moved a test's energy by under 0.2 meV. Where the carrier leaves its orbital on the defect, the difference of the two curves is extended as a straight line. Levels have Kumagai and Oba's correction (Phys. Rev. B 89, 195205), and count from that method's own band edges. The ions beyond the cell are added, as a second vibration that a point charge displaces, to the relaxation energies, Huang–Rhys factors, light, barriers and cross-sections. Cross-sections follow Alkauskas, Yan and Van de Walle (Phys. Rev. B 90, 075202), on each method's anharmonic curves. All take HSE06's electron–phonon coupling with the bands within 26 meV of the edge, uncorrected for the cell's charge, and a point charge's Sommerfeld factor at HSE06's harmonic mean mass. That analysis is by our own code. There is no spin–orbit coupling, dispersion term, vibrational entropy or narrowing of the gap by vibrations.", "lab_check": {"result": "This kind missed most of the marks that were set before it was compared with measurements. Only its levels passed. The figures are HSE06's, mostly for Si, Ge and GaN, and no gate oxide or silicon nitride was checked.", "levels": "Passed in HSE06 and DD-r²SCAN, and missed in the other two. 55 of 57 were found, and missed by 0.13 eV on average (10% of the gap), and by up to 0.67. DD-r²SCAN's missed by 0.13, HISS's by 0.18 and r²SCAN's by 0.28. Differences within a host missed by 0.14 eV, which is 90% of their mean size, though those over 0.2 eV had the right sign in 93% of pairs. The only three in oxides (Ga₂O₃ and ZnO) were all about 0.4 eV too shallow (34 to 71% of their depth). HSE06's gaps of GaN and AlN are 8% too narrow, and the other hybrids' 5 to 16% too wide. Oxides' gaps may be further off.", "relaxation_energies": "Missed. 20 were too large by 0.17 eV on average (53% of the measured mean), as an offset and not a factor, and the other hybrids' were larger still. In GaN about 0.07 eV of that comes from how the measured ones are defined. Changes within a host were good to 28%, and those over 0.1 eV had the right sign in 96% of pairs. Ten phonon energies were 37% too low, largely as they leave out the ions beyond the cell.", "light": "Missed. All 16 energies were too low, by 0.45 eV on average (17%; DD-r²SCAN's missed by 12% and HISS's by 11%) and by up to 1.3 in ZnO, though changes over 0.2 eV within a host all had the right sign. Ten widths in GaN were within 11% on average, but their order was unreliable.", "cross_sections": "Missed badly. 30 of 44 got a value. The 16 that release under three times their relaxation energy were off by a median factor of 10, and by up to 10⁵. The other 14 were off by a median factor of about 6,000, and by up to 10¹⁰ or more, nearly all too low, as were all 7 at attractive centres.", "barriers": "Missed. The cross-sections' own had a value for only 11, which missed by 0.02 eV on average, or as much as their size. Of the 16 classical barriers on the curves, 8 were under 0.1 eV, and the rest were 0.12 to 2.3 eV. So a high barrier or a small cross-section here doesn't show that the real capture is slow."}, "known_error": "A random sample, of 69 levels of 25 defects, was repeated in HSE06 in a cell about twice as large, at one k-point. In gaps over 2 eV the levels moved by 0.3% of the gap on average, the relaxation energies by 1.5% of their mean and the barriers by 5% of theirs. In narrower gaps those were 1.3%, 7% and 27%, the last mostly in a few cases. Cross-sections typically moved under twofold, but at worst by over 10⁵ (in Ge). By the later, fuller set of those repeats, about one in nine distances between the minima, and one in seven Huang–Rhys factors, moved by 10% or more. Searching 26 crossings in all coordinates changed their barriers by about 20% of their mean, and lowered 5 by over 0.1 eV. In a small cell, VASP's HSE06 repeated 172 sums of the two relaxation energies to 0.3% of their mean in the wider gaps, and to 0.5% in the narrower. In one more it ended in another electronic state, and was 55% higher. A barrier that rests on an extended curve is rough. Searching 61 defects again, with three times the random moves, found a lower state at 7 of their 183 stable charges (4%).", "definitions": "Q is the mass-weighted distance along the straight line from the higher charge's minimum (x = 0) to the lower's (x = 1). A charge's relaxation energy is its energy at the other's structure above its own minimum. Its phonon energy is from the cell's curvature along Q about that minimum, and its Huang–Rhys factor counts the phonons in its relaxation. A barrier on the curves is the least classical energy at which the two states meet, with the carrier at its band's edge. Tunnelling or a crossing off the line can make a real activation energy far lower, and a repulsive centre's field adds to it. Marcus's is (released − λ)²/4λ, for the mean relaxation energy λ, where the two are within twofold. A capture is inverted if it releases more than the final charge's relaxation energy. Light's energies are vertical ones, between the level and that band's edge. They're given where they lie in the gap and both charges keep the carrier on the defect, and don't show that it glows. A width is at half height, for a Gaussian. It takes one vibration along the line for all those in the cell, and so is narrower than they would give wherever soft and stiff ones both take part. A cross-section is for direct capture by many phonons alone, into one final structure, and is the coefficient over √(3kT/m), with the density-of-states mass. It leaves out capture through excited or hydrogen-like states, other vibrations, Auger capture and light, so a real one can be far larger. The carrier is taken to be in its band, though many oxides trap holes by themselves. A host's atom between the sites, with an empty site beside it, has sometimes just swung aside by about 1 Å, with its bonds whole. A small v is a vacancy.", "notes_with_values_in_HSE06_unless_they_name_another_method": ["Some of these results are doubtful; see the notes after them."], "band_gap_eV": {"HSE06": 5.77, "DD-r²SCAN": 6.95, "HISS": 6.62, "r²SCAN": 4.99}, "level_above_valence_band_eV": {"HSE06": 2.31, "DD-r²SCAN": 2.9, "HISS": 2.77, "r²SCAN": 1.75}, "distance_between_the_minima_u½Å": {"HSE06": 3.01, "DD-r²SCAN": 2.96, "HISS": 2.93, "r²SCAN": 2.94}, "longest_move_of_an_atom_Å": {"HSE06": 0.26, "DD-r²SCAN": 0.27, "HISS": 0.28, "r²SCAN": 0.26}, "part_of_each_relaxation_energy_from_ions_beyond_the_cell_eV": 0.21, "states": [{"charge": -1, "net_spin_μB": 1, "structure_in_HSE06": "One Hf lies on a 4-fold site of Si, with 4 N at 2.00 to 2.08 Å and 1 O at 2.05 Å. One O lies between the sites, with 1 Si at 1.79 Å, 1 Hf at 2.05 Å and 1 N at 2.06 Å. Those two atoms are 2.05 Å apart.", "relaxation_energy_eV": {"HSE06": 1.19, "DD-r²SCAN": 1.28, "HISS": 1.34, "r²SCAN": 0.97}, "phonon_energy_meV": {"HSE06": 34, "DD-r²SCAN": 35, "HISS": 36, "r²SCAN": 32}, "Huang_Rhys_factor": {"HSE06": 31.0, "DD-r²SCAN": 32.0, "HISS": 33.0, "r²SCAN": 25.0}}, {"charge": -2, "net_spin_μB": 0, "structure_in_HSE06": "One Hf lies 0.34 Å from a 4-fold site of Si, with 1 O at 2.01 Å and 4 N at 2.01 to 2.13 Å. One O lies between the sites, with 1 Si at 1.72 Å and 1 Hf at 2.01 Å. Those two atoms are 2.01 Å apart.", "relaxation_energy_eV": {"HSE06": 1.55, "DD-r²SCAN": 1.62, "HISS": 1.67, "r²SCAN": 1.43}, "phonon_energy_meV": {"HSE06": 34, "DD-r²SCAN": 35, "HISS": 36, "r²SCAN": 33}, "Huang_Rhys_factor": {"HSE06": 41.0, "DD-r²SCAN": 42.0, "HISS": 42.0, "r²SCAN": 38.0}}], "electron_capture": {"reaction": "Hf_Si–O_i(-1) + e⁻ → Hf_Si–O_i(-2)", "centre": "repulsive", "energy_released_eV": {"HSE06": 3.46, "DD-r²SCAN": 4.05, "HISS": 3.85, "r²SCAN": 3.24}, "Marcus's_barrier_eV": {"HSE06": 0.79, "DD-r²SCAN": 1.17, "HISS": 0.92, "r²SCAN": 0.87}, "emitted_light_eV": {"HSE06": 1.91, "DD-r²SCAN": 2.43, "HISS": 2.18, "r²SCAN": 1.81}, "its_width_at_0_K_eV": {"HSE06": 0.67, "DD-r²SCAN": 0.69, "HISS": 0.7, "r²SCAN": 0.64}, "absorbed_light_that_frees_the_carrier_eV": {"HSE06": 4.65, "DD-r²SCAN": 5.33, "HISS": 5.19, "r²SCAN": 4.21}, "direct_multiphonon_cross_section_at_300_K_cm²": {"HSE06": 1.9e-23, "DD-r²SCAN": "under 1e-24", "HISS": 1.8e-24, "r²SCAN": 3.2e-23}, "in_HSE06": {"coupling_eV_per_u½Å": 0.0094, "coupling_taken_at": "Hf_Si–O_i(-2)", "Sommerfeld_factor_at_300_K": 0.0019, "coefficient_at_300_K_cm³_per_s": 2.6e-16, "cross_section_cm²": {"150 K": "under 1e-24", "450 K": 3.6e-22}, "its_activation_energy_near_300_K_eV": 0.18}}, "hole_capture": {"reaction": "Hf_Si–O_i(-2) + h⁺ → Hf_Si–O_i(-1)", "centre": "attractive", "energy_released_eV": {"HSE06": 2.31, "DD-r²SCAN": 2.9, "HISS": 2.77, "r²SCAN": 1.75}, "barrier_rests_on_an_extended_curve_in": "HSE06, DD-r²SCAN, HISS and r²SCAN", "barrier_on_the_curves_eV": {"HSE06": "0.3 to 0.7, by where the extension begins", "DD-r²SCAN": "0.5 to 1.4, by where the extension begins", "HISS": "0.5 to 0.8, by where the extension begins", "r²SCAN": "0.2 to 0.3, by where the extension begins"}, "Marcus's_barrier_eV": {"HSE06": 0.16, "DD-r²SCAN": 0.36, "HISS": 0.27, "r²SCAN": 0.06}, "emitted_light_eV": {"HSE06": 1.12, "DD-r²SCAN": 1.62, "HISS": 1.43, "r²SCAN": 0.78}, "its_width_at_0_K_eV": {"HSE06": 0.5, "DD-r²SCAN": 0.53, "HISS": 0.55, "r²SCAN": 0.45}, "absorbed_light_that_frees_the_carrier_eV": {"HSE06": 3.86, "DD-r²SCAN": 4.52, "HISS": 4.44, "r²SCAN": 3.18}, "no_cross_section": "The curves give none."}, "agreement_between_methods": {"the_level_lies": {"in the gap's lower half": "HSE06, DD-r²SCAN, HISS and r²SCAN"}, "the_electron's_capture_is": {"inverted": "HSE06, DD-r²SCAN, HISS and r²SCAN"}, "the_hole's_capture_is": {"inverted": "HSE06, DD-r²SCAN, HISS and r²SCAN"}, "range_of_λ_among_the_hybrids_as_percent_of_its_mean": 9}, "atoms_in_HSE06": {"orbital_that_takes_the_carrier": "By Löwdin's projections at x = 0.5 and one k-point, which can make like atoms differ, it has 42% on O1 (mostly p) and 41% on N4 (mostly p), and 1% on the half of the atoms that is furthest from the defect.", "bonds_and_near_distances_that_change_most_Å_from_-1_to_-2": ["O1–N4 2.06 → 2.37", "N5–Hf1 3.008 → 3.235", "Si1–N7 1.853 → 1.961", "N6–Hf1 3.049 → 2.961", "N3–Hf1 2.051 → 2.128", "Si1–O1 1.789 → 1.721", "N4–Hf1 2.084 → 2.045"], "columns": "atom | place at x = 0, in Å from the defect's middle | move to x = 1, in Å | moments at x = 0 and 1, in μB | Bader charges likewise", "nearest_atoms": ["Hf1 | 0.97 -0.06 -0.33 | -0.18 0.02 0.01 | 0.01 0.00 | 2.48 2.48", "O1 | -0.97 0.06 0.33 | -0.04 0.13 0.22 | 0.46 0.00 | -1.18 -1.50", "Si1 | -1.20 -1.58 1.01 | 0.02 0.11 -0.04 | 0.02 0.00 | 3.21 3.20", "N1 | 1.02 0.86 -2.11 | -0.01 0.00 -0.01 | 0.00 0.00 | -2.23 -2.24", "N2 | 1.28 0.92 1.41 | 0.09 -0.01 -0.01 | 0.01 0.00 | -2.22 -2.24", "N3 | 2.52 -1.39 -0.39 | -0.05 0.06 0.01 | 0.00 0.00 | -2.23 -2.25", "N4 | -0.30 -1.70 -0.51 | 0.05 -0.09 0.01 | 0.40 0.00 | -1.87 -2.19", "N5 | 3.74 1.10 -0.39 | 0.06 0.01 0.00 | 0.00 0.00 | -2.39 -2.40", "N6 | 0.04 2.85 -0.37 | 0.02 -0.01 0.00 | 0.00 0.00 | -2.37 -2.37", "N7 | -1.39 -3.42 1.11 | 0.00 0.01 0.02 | 0.00 0.00 | -2.36 -2.34"]}, "curves_in_HSE06": {"columns": "x | Q in u½Å | the cell's energy in eV above its own minimum, of Hf_Si–O_i(-1) | of Hf_Si–O_i(-2). Brackets mark a point that the curve leaves out, as one charge's electrons are changing their state there or before it, and a dash one that wasn't obtained.", "points": ["-1.32 | -3.96 | 2.595 | (7.049)", "-0.99 | -2.97 | 1.414 | (5.524)", "-0.67 | -2.01 | 0.619 | 3.911", "-0.35 | -1.05 | 0.160 | 2.509", "0.00 | 0.00 | 0.000 | 1.341", "0.25 | 0.75 | 0.074 | 0.738", "0.50 | 1.50 | 0.280 | 0.322", "0.75 | 2.26 | 0.595 | 0.079", "1.00 | 3.01 | 0.986 | 0.000", "1.33 | 4.01 | (1.522) | 0.134", "1.70 | 5.12 | (2.105) | 0.595", "2.08 | 6.27 | – | 1.399", "2.48 | 7.46 | – | 2.603"]}, "host_crystal": {"primitive_cell_Å": ["0.0000 0.0000 -2.9061", "3.8027 -6.5865 0.0000", "-7.6055 0.0000 0.0000"], "supercell_matrix": [[0, 2, 1], [0, 1, -1], [-4, -1, 0]], "nearest_image_Å": 13.2, "means_over_directions_in_r²SCAN": {"optical_permittivity": 4.02, "static_permittivity": 7.75, "mean_longitudinal_optical_phonon_meV": 130}, "masses_of_one_band_and_valley_in_HSE06": {"electron": {"density_of_states": 0.71, "harmonic_mean": 0.47}, "hole": {"density_of_states": 1.0, "harmonic_mean": 0.96}}}, "notes_on_the_results": {"notes_with_values_in_HSE06_unless_they_name_another_method": ["Hf_Si–O_i(-1) is never the lowest charge (a negative U), by at least 0.30 eV: 0 and -2 are equal at 2.33 eV from the valence band's edge.", "This Hf_Si–O_i(-2) lies 0.28 eV above the lowest that was found at that charge, and so is metastable. The level between the two charges' lowest states is at 2.03 eV from the valence band's edge.", "In HSE06 and DD-r²SCAN the range of the hole's barrier includes an extension from a point at which two orbitals seem to mix, which tends to be too high."]}, "run_times": ["HSE06 relaxation and search for lower electronic states in our DFT code, 4 runs (169 atoms): 20 to 30 s each on one H100.", "HSE06 in our DFT code: both charges' relaxations, the points of both curves, and the searches for lower electronic states (169 atoms): 138 s on one H100.", "HSE06 relaxation of the perfect supercell, and band edges in the primitive cell, in our DFT code (168 atoms): 12 s on one H200.", "HSE06 electron–phonon couplings with the band edges in our DFT code (169 atoms): 108 s on one H100.", "DD-r²SCAN in our DFT code: both charges' relaxations, the points of both curves, and the searches for lower electronic states (169 atoms): 217 s on one H100.", "DD-r²SCAN relaxation of the perfect supercell, and band edges in the primitive cell, in our DFT code (168 atoms): 16 s on one H200.", "HISS in our DFT code: both charges' relaxations, the points of both curves, and the searches for lower electronic states (169 atoms): 188 s on one H100.", "HISS relaxation of the perfect supercell, and band edges in the primitive cell, in our DFT code (168 atoms): 27 s on one H200.", "r²SCAN in our DFT code: both charges' relaxations, the points of both curves, and the searches for lower electronic states (169 atoms): 616 s on 32 vCPUs (AMD EPYC 9755).", "r²SCAN relaxation of the perfect supercell, and band edges in the primitive cell, in our DFT code (168 atoms): 9 s on 32 vCPUs (AMD EPYC)."]}